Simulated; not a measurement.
{"formula": "GdTeBr", "space_group": "Pmmn", "property": "magnetic ground state among collinear orders", "method": {"name": "r²SCAN+rVV10", "program": "dft", "known_error": "On compounds whose moments are Gd's in our tests, it told rightly whether a magnet has a net moment or is an antiferromagnet in 74 of 88, and gave a net moment to 14 of the 68 antiferromagnets. Its competing phases and elements may have used any of our builds. Put on one zero, their energies agreed within 0.13 meV per atom in nine of ten, but about one magnetic run in fifty ended in another state."}, "notes": ["The moments are spins alone, and a site's is that within a sphere whose radius is about 0.4 of its atom's shortest bond.", "The values with spin–orbit coupling rest on a further run, with no atom moved and the spins started along c. All the others leave it out.", "The gap in r²SCAN+rVV10 is typically 20 to 30% too narrow, by our tests.", "With spin–orbit coupling a gap in r²SCAN+rVV10 is usually too narrow, so it needn't be nearer the real one than the gap without."], "caution": "Some of these results are doubtful; see the notes after them.", "values": {"magnetic_order": "antiferromagnetic", "kind_of_order_is_decided_in_this_method": true, "net_moment_μB_per_formula_unit": 0.0, "site_moments_μB": {"Gd": [6.99, -6.99]}, "with_spin_orbit": {"sizes_of_spin_moments_μB": {"Gd": 6.96}}, "without_it_on_the_same_k_points": {"sizes_of_spin_moments_μB": {"Gd": 6.99}}, "list_of_orders": [{"order": "the ground state's order (spins opposed in all of the Gd–Gd pairs at 4.27 Å, half at 4.48 Å, all at 6.12 Å and half at 6.78 Å)", "energy_meV_per_magnetic_atom": -4.4}, {"order": "spins opposed in none of the Gd–Gd pairs at 4.27 Å, half at 4.48 Å, all at 6.12 Å and half at 6.78 Å", "energy_meV_per_magnetic_atom": -3.7}, {"order": "spins opposed in none of the Gd–Gd pairs at 4.27 Å, all at 4.48 Å, none at 6.12 Å and all at 6.78 Å", "energy_meV_per_magnetic_atom": -2.0}, {"order": "spins opposed in none of the Gd–Gd pairs at 4.27 Å, all at 4.48 Å, none at 6.12 Å and none at 6.78 Å", "energy_meV_per_magnetic_atom": -1.9}, {"order": "parallel spins", "energy_meV_per_magnetic_atom": 0}]}, "structure": {"origin_choice": 2, "cell": {"a": 4.27, "b": 6.119, "c": 8.14}, "sites": [["Gd", "2a", 0.25, 0.25, 0.1525], ["Te", "2b", 0.25, 0.75, 0.1252], ["Br", "2b", 0.25, 0.75, 0.6172]], "relaxed_in": "r²SCAN+rVV10", "starting_structure": "a calculated one, made by putting other elements into a structure from the Materials Project or the Crystallography Open Database and relaxing it with the learned potential PET-OMat"}, "ground_state": {"method": "r²SCAN+rVV10", "program": "dft", "energy_above_hull_meV_per_atom": 30}, "notes_on_the_results": {"notes": ["By their coarse meshes of k-points, the list's energies can be several meV off.", "Spins are opposed in all of the Gd–Gd pairs at 4.27 Å and in half at 4.48 Å. The spins form alternating (110) layers, 3.5 Å apart. The pairs that Te bridges at over 140° are Gd–Te–Gd at 6.12 Å (172°), all opposed.", "This is the lowest state found from 12 collinear starts. The list's distances and energies, per Gd, are from rougher runs with fewer k-points, on the structure relaxed from parallel spins. With the full k-points, and relaxed only where that promised a gain, this state lies 4.2 meV per Gd below parallel spins. Relaxing this order promised next to no gain, so its structure is the one to which the parallel start relaxed. The list leaves out further states, from −1.7 up."]}}